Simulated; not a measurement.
{"formula": "Hf4Ru7Si6", "space_group": "Im-3m", "property": "Bader charges", "method": {"name": "r²SCAN, with Bader's analysis of the density", "program": "our DFT code", "known_error": "In our tests on over 100 crystals, our DFT code's and VASP's mean charges of an element differed by 0.01 e in the median, and by about 0.3 e at most, in perchlorates, where our DFT code's match a calculation with all the electrons."}, "notes": ["Sites are numbered by element in the order of the structure's list, and are given only where an element's atoms differ by 0.05 e or more.", "A Bader charge is not an oxidation state: in a salt it's usually smaller, and in an alloy it also counts how the atoms share the space.", "Our own script averages the atoms' charges, and gives any maximum of the density on a bond between two like atoms of a non-metal or metalloid to those atoms.", "Electrons between the atoms, as in an electride, count as an atom's unless the density has a maximum there.", "The values leave out spin–orbit coupling."], "values": {"mean_charges_e": {"Hf": 1.81, "Ru": -0.85, "Si": -0.22}, "charges_of_unlike_sites_e": {"Ru1": -1.02, "Ru2": -0.82}, "mean_basin_volumes_Å3": {"Hf": 12.5, "Ru": 17.0, "Si": 14.4}}, "structure": {"cell": {"a": 7.991}, "sites": [["Hf", "8c", 0.25, 0.25, 0.25], ["Ru", "2a", 0, 0, 0], ["Ru", "12d", 0.25, 0, 0.5], ["Si", "12e", 0.3115, 0, 0]], "relaxed_in": "r²SCAN", "starting_structure": "a calculated one from the Alexandria database"}, "ground_state": {"method": "r²SCAN", "program": "our DFT code", "energy_above_hull_meV_per_atom": 65, "magnetic_order": "none"}, "run_times": {"this_property": ["Our DFT code, r²SCAN single point with Bader charges (17 atoms, 7×7×7 k-mesh): 36 s on 4 vCPUs (Intel Xeon)."]}}